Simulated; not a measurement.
{"fragment": "RuF5", "formula": "RuF5", "covered_by": "F*, 12 in the cell, or 11.2 a nm²", "face": "RuAl(100)", "about": "Part of a network of reactions for the thermal atomic layer deposition of RuAl on itself. The slab was cut from the crystal at rev-vdW-DF2's lattice (a = 2.993 Å), and is 8.8 Å thick, with its lowest 57% of atoms held and Al outermost. In rev-vdW-DF2 it had the lowest surface energy of 8 endings of 5 low-index faces that aren't polar, each in its smallest cell, at chemical potentials midway between those of the film's equilibria with its two neighbouring solids. In rev-vdW-DF2's tests of this slab with Cl, CO and an adatom, a finer k-mesh than the energies' moved an energy of adsorption by up to 0.02 eV (0.9%), a wider cell (where the site was the same) by 0.02 eV (0.9%), and more held layers by 0.02 eV (1.2%), where the percentages are of those energies' mean size.", "method": "Plane-wave PAW DFT in our DFT code. rev-vdW-DF2 made the structures and vibrations, from starts that learned potentials proposed, and r²SCAN+rVV10, optB88-vdW and RPBE are single points on those structures. optB88-vdW is close kin to rev-vdW-DF2, so their agreement shows little. RPBE has no dispersion, so it binds large fragments too weakly, to the slab and to each other. A star marks what is adsorbed. Energies are electronic, with no zero-point energy unless they say so. PET-MAD ran with D3 dispersion. The slab is Al48Ru36, with its lowest 48 atoms held, in a cell of 1.07 nm² by 25 Å, with a dipole correction. Its k-mesh is 2×2 shifted for structures and 3×3 for energies, which are extrapolated from a Gaussian smearing of 0.2 eV. Each energy had a search for lower electronic states. rev-vdW-DF2's also tested for a magnet, and the other methods have spin only where it found one. In a bond or a structure the slab's atoms are marked (s) and the layer's (l), and z is from the slab's highest atom under the layer alone. Atoms count as bonded within 1.22 times the sum of their covalent radii plus 0.1 Å, and hollows of different stacking aren't told apart. Wavenumbers are with the slab held still, so by the reduced mass the stretch of a bond to one of its atoms is too low, by up to about half where that atom is much the lighter. The layer is held still too, so the stretch of a heavy atom's bond to one of its light atoms can be several times too low. The layer's copies are spectators, and whatever the equation names is added to them. Every structure has that same count, which stay whole on the slab but are arranged anew, and its energy is taken against the layer alone, as its own search arranged it, which needn't be the lowest way. What is added can squeeze the spectators into the rest of a small cell, which can cost more than on a wide face at this coverage. Only a metal atom that is added, bare or in a complex, may bond to spectators, and not if one of its ligands is their like. Any other bond to one counts as another species, and so as another step. Whether such a layer would form, or last at a process's temperature, isn't tested here.", "the_layer_alone_in_rev-vdW-DF2": {"copies_by_their_bonds": {"F to 2 Al": 9, "F to 1 Al": 3}, "it_rebuilds_the_face": "It moves atoms of the slab by up to about 0.9 Å."}, "known_errors": ["Against 9 binding energies of H, O and small molecules on Ru, Rh and Ir, derived from measurements, the mean absolute error was 0.33 eV (29% of the mean size) in rev-vdW-DF2, 0.49 (43%) in r²SCAN+rVV10, 0.33 (29%) in optB88-vdW and 0.29 (25%) in RPBE. In rev-vdW-DF2, all of them were too strong. RPBE's error is mostly that of NH₃ and two alkanes, which it binds too weakly or not at all. In rev-vdW-DF2, 7 differences between them of over 0.2 eV (0.61 on average) were 25% off, and 100% had the right sign. So rev-vdW-DF2 missed our pass mark (0.2 eV and 25%, with differences under 50% off and 85% right in sign). Trends between faces are barely tested. No measured case had a halogen, a precursor or a large ligand, or was on Mo or a compound.", "In all 26 whole reactions that were checked against tabulated enthalpies (of metal halides, carbonyls and RuO₄), all four methods put the way from the gaseous precursor to the film too far uphill, by a mean 1.6 to 1.9 eV a molecule (47% to 57% of the mean size). Their spread doesn't show this error, and how it's shared among the steps is unknown.", "That check is of clean faces. Among spectators only two values were checked, water's binding among O on Ru and CO's barrier to burning among O on Rh (with 0.44 of a layer, against the measured 0.5), and the mean absolute error was 0.18 eV (20% of the mean size) in rev-vdW-DF2, 0.33 (37%) in r²SCAN+rVV10, 0.18 (21%) in optB88-vdW and 0.27 (30%) in RPBE. These are too few for a pass.", "A lower arrangement may exist. A fragment that is no step's reactant has seldom had such a start.", "Of 161 random states and tops on covered faces, a search twice as long from another seed found one lower by over 0.1 eV for 29 (18%), by 1.12 eV at most, and only a higher one for 25. It found one for 1 of the 2 that had none.", "In 14 random cases with no spin in the narrower cells, VASP's r²SCAN+rVV10 gave the saddles' heights over their two ends within 0.008 eV of this program's on average (1.0% of their mean size), and 0.04 eV at worst."], "search": "The learned potential PET-MAD relaxed 112 starts, and then 64 changes to the lowest. The starts brought the free molecule down onto the layer or into a hole in it, or took its poses from the clean face, so a lower form may lie behind a barrier. Some were set aside, as it bonded to a spectator (24 starts); it broke up (1 start). Another learned potential relaxed the lowest again. DFT relaxed 3 of the proposed structures.", "reaction": "RuF5(g) → RuF5*", "its_energy_eV": {"covered": {"rev-vdW-DF2": -5.14, "r²SCAN+rVV10": -5.92, "optB88-vdW": -5.51, "RPBE": -2.86, "range": "3.06 eV, 63% of their mean size (0.78 eV without RPBE)", "signs": "agree"}, "clean": {"rev-vdW-DF2": -8.92, "r²SCAN+rVV10": -9.21, "optB88-vdW": -9.2, "RPBE": -7.77}}, "rise_from_the_clean_face_eV": {"rev-vdW-DF2": 3.79, "r²SCAN+rVV10": 3.29, "optB88-vdW": 3.69, "RPBE": 4.92, "range": "1.63 eV, 42% of their mean size (0.50 eV without RPBE)", "signs": "agree"}, "in_rev-vdW-DF2": {"bonded": "Ru to 4 Al and 1 Ru; F to 1 Al (×4)", "bonded_on_the_clean_face": "Ru to 4 Al and 1 Ru; F to 1 Al (×4)", "bonds_to_the_slab_Å": {"Ru1–Al(s)": [2.65, 2.65, 2.83, 2.83], "Ru1–Ru(s)": [3.01], "F2–Al(s)": [1.78], "F3–Al(s)": [1.77], "F4–Al(s)": [1.78], "F5–Al(s)": [1.77]}, "own_bonds_Å": {"Ru1–F2": 2.07, "Ru1–F3": 2.08, "Ru1–F4": 2.07, "Ru1–F5": 2.08, "Ru1–F6": 1.9}, "bader_charge_e": -2.65, "bader_charges_e": {"Ru1": 0.97, "F2": -0.77, "F3": -0.77, "F4": -0.77, "F5": -0.77, "F6": -0.53}, "work_function_eV": {"the_layer_alone": 6.3, "with_it": 6.74}, "to_the_nearest_spectators_Å": ["F2–F(l) 2.42", "F4–F(l) 2.42", "F5–F(l) 2.77"], "structure_Å": "Ru1 0.00 0.00 0.95; F2 0.17 -2.06 1.09; F3 -0.27 2.06 0.94; F4 1.97 0.63 1.09; F5 -2.00 -0.54 0.94; F6 -0.13 0.09 2.84; Ru(s) 0.31 -0.21 -2.04; Al(s) -0.17 1.96 -0.83; Al(s) 2.33 0.28 -0.62; Al(s) -1.88 -0.60 -0.83; Al(s) 0.64 -2.26 -0.62; F(l) 2.11 -3.13 0.12; F(l) 3.70 -0.74 0.12; F(l) -4.75 -0.22 0.83"}, "doubts": ["Some of these results are doubtful; see the notes after them."], "notes_on_the_results": {"doubts": ["RuF5*, with the layer, moves an atom of the slab by about 1.16 Å, so it doesn't simply lie on the face as that was cut.", "On PET-MAD 50 of 112 starts of RuF5* on the clean face broke up, so it may split as it lands. Its state is only the lowest that stayed whole."]}, "run_times": ["a search for a fragment's layers with the learned potential PET-MAD (109 atoms): 2,915 s on 16 vCPUs (AMD EPYC).", "anneals by molecular dynamics, and relaxations with a learned potential, and not DFT (96 atoms): 116 s on one shared H100.", "relaxations with a learned potential, and not DFT, 2 runs (96 to 102 atoms): 1 to 2 s each on one shared H100.", "rev-vdW-DF2 relaxation of a slab in our DFT code, 8 runs (96 to 102 atoms): 59 to 260 s each on 16 vCPUs (AMD EPYC, Intel Xeon).", "rev-vdW-DF2 single point on a slab in our DFT code, with a search for lower electronic states, 6 runs (96 to 102 atoms): 20 to 1,245 s each on 16 vCPUs (AMD EPYC, Intel Xeon).", "a search for a fragment's poses with the learned potential PET-MAD (90 atoms): 1,112 s on 16 vCPUs (Intel Xeon).", "a search for a fragment's poses among spectators with the learned potential PET-MAD (102 atoms): 1,279 s on 16 vCPUs (Intel Xeon).", "r²SCAN+rVV10 single point on a slab in our DFT code, with a search for lower electronic states, 4 runs (96 to 102 atoms): 154 to 233 s each on 16 vCPUs (AMD EPYC, Intel Xeon).", "optB88-vdW single point on a slab in our DFT code, with a search for lower electronic states, 4 runs (96 to 102 atoms): 43 to 119 s each on 16 vCPUs (AMD EPYC, Intel Xeon).", "RPBE single point on a slab in our DFT code, with a search for lower electronic states, 4 runs (96 to 102 atoms): 43 to 60 s each on 16 vCPUs (AMD EPYC, Intel Xeon).", "rev-vdW-DF2 force constants of an adsorbate by finite differences in our DFT code (102 atoms): 861 s on 16 vCPUs (Intel Xeon).", "rev-vdW-DF2 relaxation with a molecule's height held in our DFT code, with the learned potential PET-MAD choosing the steps, 2 runs (102 atoms): 134 to 441 s each on 16 vCPUs (AMD EPYC, Intel Xeon)."]}